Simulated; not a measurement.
{"title": "Mo dissolved in C49 TiSi₂", "series": ["Guests in C49 TiSi₂, between the sites", "Guests in C49 TiSi₂, on the Si site", "Guests in C49 TiSi₂, on the Ti site", "Mo in silicides, between the sites", "Mo in silicides, on a metal's site", "Mo in silicides, on a non-metal's site"], "method": "Plane-wave PAW DFT in our DFT code, in a neutral periodic cell of the ideal crystal, of fixed size, at 0 K, with no zero-point energy or spin–orbit coupling. The learned potentials PET-MAD-S 1.6 and PET-OMat-S 1.0 proposed starting structures, and give none of the values. r²SCAN relaxed them with quicker settings: a 2×2×2 k-mesh, a smearing of 0.2 eV, coarser grids, larger cores for a host's late metals, and plane waves that fade out around 390 eV. r²SCAN's energies are single points at those structures, on a 5×5×5 mesh (interpolated from a coarser one) with that cutoff at 450 eV and a search for lower electronic and magnetic states, and are extrapolated from a smearing of 0.1 eV to none. PBEsol, RPBE and optB86b-vdW gave single points on the coarse mesh, with spin only where r²SCAN has moments and with those structures stretched to each one's own lattice, and take r²SCAN's correction for the mesh.", "definitions": "A solution energy is that of putting one guest atom in the crystal, and is positive where that costs energy. The guest comes from body-centred cubic Mo. A removed host atom goes to a reservoir at either of two limits. Each is where the host meets that pure element (hexagonal close-packed Ti; diamond-cubic Si) or, if that comes first, where the other element's vacancies cost nothing. Each method has its own limits, which are named as in r²SCAN. These are outer bounds, which ignore antisites, the host's other compounds and any that the guest would form. A relaxation volume is by how much the defect would swell the crystal at a fixed shape (which the bulk modulus also assumes), from the cell's pressure. The strain energy is roughly what that swelling would take off the solution energy, and hasn't been taken off. A route's highest saddle includes the making of any vacancy, and so is its activation energy in equilibrium, along its easiest direction. Routes and sites that aren't listed aren't compared, and may be lower.", "known_errors": "These solution energies haven't been checked against measurements. Interstitials' barriers in compounds haven't been checked against measurements. In compounds, activation energies were on average 51% off the measured ones, and 9 of 10 were too high. That misses our mark for the values. In tests, a final mesh 1.6 times as dense moved 9 solution energies by 0.03 eV on average (0.9% of their size, and 0.06 eV at most). Cells of twice the size moved 15 solution energies by 0.05 eV on average (1.4% of their size, and 0.19 eV at most). VASP in our DFT code's place moved 9 solution energies by 0.01 eV on average (0.3% of their size, and 0.03 eV at most).", "doubts": ["Some of these results are doubtful; see the notes after them."], "host": {"name": "C49 TiSi₂", "structure": "ZrSi₂ type (C49)", "space_group": "Cmcm (63)", "r²SCAN lattice constants, Å": [3.527, 13.514, 3.565], "r²SCAN bulk modulus, GPa": 139, "supercell": "120 sites, at least 13.2 Å from their images", "formation energy, eV per atom": {"r²SCAN": -0.55, "PBEsol": -0.67, "RPBE": -0.52, "optB86b-vdW": -0.57}, "r²SCAN mean Bader charges, e": {"Ti": 1.25, "Si": -0.62}, "r²SCAN chemical potentials, in eV from the pure elements'": {"Ti-rich (where Si vacancies cost nothing)": {"Ti": -0.25, "Si": -0.71}, "Si-rich": {"Ti": -1.66, "Si": 0.0}}}, "sites": {"on the Ti site": {"solution energy, eV": {"against pure Ti": {"r²SCAN": 1.33, "PBEsol": 1.29, "RPBE": 1.22, "optB86b-vdW": 1.31}, "Ti-rich (where Si vacancies cost nothing)": {"r²SCAN": 1.08, "PBEsol": 1.29, "RPBE": 1.03, "optB86b-vdW": 1.31}, "Si-rich": {"r²SCAN": -0.33, "PBEsol": -0.73, "RPBE": -0.35, "optB86b-vdW": -0.38}}, "agreement": "r²SCAN, PBEsol, RPBE and optB86b-vdW put its value against pure Ti from 1.22 to 1.33 eV, a spread of 8% of r²SCAN's value.", "in r²SCAN": {"guest's nearest atoms' distances, Å": {"Si": [2.59, 2.59, 2.59, 2.59, 2.63, 2.63, 2.63, 2.63, 2.9, 2.9]}, "guest's Bader charge, e": 0.31, "guest's Bader volume, Å³": 15.1, "guest's moment, μB": 0.0, "relaxation volume, Å³": -1.2, "those distances in the perfect crystal, Å": {"Si": [2.58, 2.58, 2.58, 2.58, 2.66, 2.66, 2.66, 2.66, 2.81, 2.81], "Ti": [3.31, 3.31]}, "guest's distance from the site, Å": 0.08, "largest move of a host atom, Å": 0.04, "strain energy of the fixed cell, eV": 0.0, "atoms around the guest (x y z from it, Å)": "Si -1.75 0.70 1.77; Si 1.76 0.70 1.77; Si -1.75 0.70 -1.78; Si 1.75 0.70 -1.78; Si -1.78 -1.94 0.00; Si 1.78 -1.94 0.00; Si 0.00 -1.92 -1.79; Si 0.00 -1.92 1.79; Si -1.76 2.30 0.00; Si 1.76 2.31 0.00; Ti 0.00 2.87 1.78; Ti 0.00 2.87 -1.78"}}, "on the Si site": {"solution energy, eV": {"against pure Si": {"r²SCAN": 1.3, "PBEsol": 1.55, "RPBE": 1.24, "optB86b-vdW": 1.35}, "Ti-rich (where Si vacancies cost nothing)": {"r²SCAN": 0.59, "PBEsol": 0.54, "RPBE": 0.55, "optB86b-vdW": 0.51}, "Si-rich": {"r²SCAN": 1.3, "PBEsol": 1.55, "RPBE": 1.24, "optB86b-vdW": 1.35}}, "agreement": "r²SCAN, PBEsol, RPBE and optB86b-vdW put its value against pure Si from 1.24 to 1.55 eV, a spread of 24% of r²SCAN's value.", "in r²SCAN": {"guest's nearest atoms' distances, Å": {"Si": [2.57, 2.57, 2.68, 2.68, 2.7, 2.7], "Ti": [2.64, 2.64, 2.64, 2.64, 3.22, 3.22]}, "guest's Bader charge, e": -0.12, "guest's Bader volume, Å³": 16.5, "guest's moment, μB": 0.0, "relaxation volume, Å³": 6.7, "those distances in the perfect crystal, Å": {"Si": [2.38, 2.38], "Ti": [2.58, 2.58, 2.58, 2.58, 2.81, 2.81]}, "guest's distance from the site, Å": 0.53, "largest move of a host atom, Å": 0.2, "strain energy of the fixed cell, eV": 0.01, "atoms around the guest (x y z from it, Å)": "Si 0.00 1.92 1.70; Si 0.00 1.92 -1.70; Ti 1.83 -0.05 -1.89; Ti 1.83 -0.05 1.89; Ti -1.83 -0.05 1.89; Ti -1.83 -0.05 -1.89; Si 1.77 -2.02 0.00; Si -1.77 -2.02 0.00; Si 0.00 -2.02 1.80; Si 0.00 -2.02 -1.80; Ti 1.78 2.69 0.00; Ti -1.78 2.69 0.00", "each Wyckoff site's energy over the lowest, with the quicker settings, eV": [["4c", 0.0], ["4c", 0.43]]}}, "added, as an interstitial": {"solution energy, eV": {"r²SCAN": 3.71, "PBEsol": 3.94, "RPBE": 3.33, "optB86b-vdW": 3.63}, "agreement": "r²SCAN, PBEsol, RPBE and optB86b-vdW put it from 3.33 to 3.94 eV, a spread of 16% of r²SCAN's value.", "in r²SCAN": {"form": "The guest lies off the sites, 1.89 Å from the nearest.", "guest's nearest atoms' distances, Å": {"Si": [2.27, 2.27, 2.27, 2.27, 2.27], "Ti": [2.68, 2.85, 2.85, 2.85, 2.85]}, "guest's Bader charge, e": -1.02, "guest's Bader volume, Å³": 16.4, "guest's moment, μB": 0.0, "relaxation volume, Å³": 32.7, "atoms around the guest (x y z from it, Å)": "Si 2.14 -0.76 0.00; Si -2.14 -0.76 0.00; Si 0.00 2.27 0.00; Si 0.00 -0.83 -2.12; Si 0.00 -0.83 2.12; Ti 0.00 -2.68 0.00; Ti 1.79 1.27 1.82; Ti 1.79 1.27 -1.82; Ti -1.79 1.27 -1.82; Ti -1.79 1.27 1.82", "strain energy of the fixed cell, eV": 0.27}}}, "compared": {"Ti-rich (where Si vacancies cost nothing)": {"lowest of these sites": {"r²SCAN": "Si site", "PBEsol": "Si site", "RPBE": "Si site", "optB86b-vdW": "Si site"}, "each route's highest saddle over the guest on its lowest site, eV": {"as an interstitial": {"r²SCAN": 5.25, "PBEsol": 5.46, "RPBE": 4.91, "optB86b-vdW": 5.25}, "by Ti vacancies": {"r²SCAN": 8.13, "PBEsol": 8.51, "RPBE": 7.32, "optB86b-vdW": 8.26}}, "lowest of these routes": {"r²SCAN": "as an interstitial", "PBEsol": "as an interstitial", "RPBE": "as an interstitial", "optB86b-vdW": "as an interstitial"}}, "Si-rich": {"lowest of these sites": {"r²SCAN": "Ti site", "PBEsol": "Ti site", "RPBE": "Ti site", "optB86b-vdW": "Ti site"}, "each route's highest saddle over the guest on its lowest site, eV": {"as an interstitial": {"r²SCAN": 6.17, "PBEsol": 6.73, "RPBE": 5.8, "optB86b-vdW": 6.14}, "by Ti vacancies": {"r²SCAN": 6.23, "PBEsol": 5.75, "RPBE": 5.47, "optB86b-vdW": 5.76}}, "lowest of these routes": {"r²SCAN": "as an interstitial", "PBEsol": "by Ti vacancies", "RPBE": "by Ti vacancies", "optB86b-vdW": "by Ti vacancies"}}}, "notes_on_the_results": {"doubts": ["The route by Ti vacancies has doubts, which its own record lists."]}, "run_times": ["r²SCAN relaxation of the perfect supercell, in our DFT code (120 atoms): 64 s on 16 vCPUs (AMD EPYC).", "r²SCAN single points at the full cutoff, on the fine mesh with a search for lower electronic states, and on the coarse mesh, in our DFT code, 9 runs (120 to 121 atoms): 30 to 48 s each on one H100.", "single points in PBEsol, RPBE, optB86b-vdW, in our DFT code, 4 runs (120 to 121 atoms): 9 to 32 s each on one H100.", "relaxations of a reference crystal or molecule in each functional, in our DFT code, 8 runs (1 to 8 atoms): 5 to 66 s each on 8 vCPUs (AMD EPYC).", "a search for single sites' forms with the learned potential PET-OMat-S 1.0, which only proposes structures, 2 runs (120 atoms): 67 to 134 s each on 4 vCPUs (AMD EPYC).", "r²SCAN relaxations of one site, in our DFT code, 2 runs (120 atoms): 163 to 415 s each on 8 vCPUs (AMD EPYC 9755).", "a search for forms and paths with the learned potential PET-OMat-S 1.0, which only proposes structures, 2 runs (121 atoms): 824 to 2,368 s each on 8 vCPUs (AMD EPYC).", "a stretch of the search for the lowest path, which is many r²SCAN relaxations and elastic bands, in our DFT code (121 atoms): 254 s on one H100."]}